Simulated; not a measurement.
{"formula": "Y2W2C3", "space_group": "C2/m", "property": "electric field gradients and quadrupole couplings", "method": {"name": "r²SCAN", "program": "dft", "known_error": "In our tests on 74 crystals, 83 quadrupole couplings of various elements lay typically 10% from the measured ones, and within 25% four times in five, though small ones can be far off."}, "notes": ["The gradients are for atoms at rest. Vzz is the tensor's principal value of largest size. A site's number counts its element's sites in the structure's order.", "Spin–orbit coupling is left out, which can move the gradients at and beside W. In our tests it moved some heavy elements' by next to nothing, and Bi's in Bi₂Se₃ by over half.", "We haven't compared a gradient at W with measurement, so the known error doesn't cover it."], "caution": "Some of these results are doubtful; see the notes after them.", "structure": {"cell": {"a": 11.831, "b": 3.317, "c": 5.721, "beta": 112.91}, "sites": [["Y", "4i", 0.3902, 0, 0.1811], ["W", "4i", 0.1558, 0, 0.3253], ["C", "2a", 0, 0, 0], ["C", "4i", 0.25, 0, 0.733]], "relaxed_in": "r²SCAN", "starting_structure": "a calculated one from the Open Quantum Materials Database"}, "values": {"sites": {"Y": {"Vzz_1e21_V_per_m2": -3.12, "asymmetry": 0.05}, "W": {"Vzz_1e21_V_per_m2": -43.9, "asymmetry": 0.3}, "C1": {"Vzz_1e21_V_per_m2": -3.17, "asymmetry": 0.09, "Vzz_axis": "towards a neighbouring W"}, "C2": {"Vzz_1e21_V_per_m2": -0.43, "asymmetry": 0.11, "Vzz_axis": "along c"}}}, "ground_state": {"method": "r²SCAN", "program": "dft", "energy_above_hull_meV_per_atom": 0, "magnetic_order": "none"}, "notes_on_the_results": {"notes": ["By Löwdin's projections, C1's p orbital along the axis of Vzz holds 1.25 electrons, and the two across it 1.08 each on average; C2's p orbital along the axis of Vzz holds 1.15 electrons, and the two across it 1.12 each on average. These counts move charge from anions to cations, so they compare only between sites with like neighbours, and to about 0.03 electron. In our tests an imbalance of under 0.2 electron followed the gradient poorly.", "At Y and W, a coarser mesh of k-points may change the gradient by up to a quarter, or by 0.04 × 10²¹ V/m² where it is small."]}, "run_times": {"this_property": ["r²SCAN single point with electric field gradients, 2 runs (7 atoms): 11 s (1,980 k-points) and 19 s (4,200 k-points) on 16 vCPUs (AMD EPYC).", "r²SCAN single point (7 atoms, 972 k-points): 9 s on 16 vCPUs (AMD EPYC).", "Together these used 10 vCPU-minutes."]}}